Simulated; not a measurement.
{"formula": "Ca3YCo8P8", "space_group": "P4/mmm", "property": "orbital make-up of the electronic states", "method": {"name": "r²SCAN, with Löwdin's projections of the states", "program": "our DFT code", "known_error": "In our tests on 61 crystals, our DFT code and VASP agreed within 0.05 eV on a centre and 1 point on a share nine times in ten, but another choice of orbitals often changes a share by 10 to 60% of itself, and typically moves a centre by 0.1 eV, or by 0.3 for an early metal's d and 0.7 for a metal's p."}, "notes": ["Our DFT code projects the states on free atoms' orbitals, made orthogonal by Löwdin's method, and our own script averages over energy, so counts and shares are approximate.", "A shell's centre is the mean energy of the middle 80% of its filled states, over all its element's atoms, and its marks are the means around their 10% and 90% points. Its count includes its share of the bonds, so a formally empty shell has one too.", "Energies are from the Fermi level, and states are counted down to −12 eV, or −17 for Y 4d and P 3p. A shell may have gaps between its marks, so its centre is a mean and needn't be a level. Weight in a distant band can pull a mark far out, and the centre too.", "Densities of states are of both spins, and are converged to about 5%, except beside narrow peaks and in dips. Those at the Fermi level are averaged over about 0.1 eV, so beside a steep edge they take in its tail.", "The rest of the states lies in shells that aren't named, such as most elements' outer s, or in no orbital, as between the atoms. Most metals' empty p shells aren't projected on, so their neighbours' counts and shares take in part of that weight.", "The empty d shell of Ca is projected on for the shares, and not for the counts.", "The d shells of Ca and Y are wide enough to take in part of the neighbours' states, so their weight in the filled states and at the Fermi level can be too high.", "The remaining notes are on the crystal's structure and ground state.", "r²SCAN puts the magnetic metals Cr, Fe and Co too low in energy beside many of their compounds, so one that has been made can seem unstable, most of all where that element is among its competing phases.", "r²SCAN can give a metal moments that are too large, or that the real one lacks, and can choose the wrong order."], "caution": "The crystal's structure or ground state is in some doubt; see the notes after the results.", "structure": {"cell": {"a": 3.842, "c": 18.882}, "sites": [["Ca", "1a", 0, 0, 0], ["Ca", "2h", 0.5, 0.5, 0.2517], ["Y", "1b", 0, 0, 0.5], ["Co", "4i", 0, 0.5, 0.1259], ["Co", "4i", 0, 0.5, 0.377], ["P", "2g", 0, 0, 0.1847], ["P", "2g", 0, 0, 0.3172], ["P", "2h", 0.5, 0.5, 0.0674], ["P", "2h", 0.5, 0.5, 0.4354]], "relaxed_in": "r²SCAN", "starting_structure": "a guess, made by putting other elements into another crystal's structure, and relaxing or resizing it with learned potentials"}, "values": {"filled_shells": {"Y 4d": {"electrons_per_atom": 2.3, "centre_eV": null, "lower_mark_eV": null, "upper_mark_eV": -0.5}, "Co 3d": {"electrons_per_atom": 8.0, "centre_eV": -2.24, "lower_mark_eV": -4.7, "upper_mark_eV": -0.7}, "P 3p": {"electrons_per_atom": 3.9, "centre_eV": -4.92, "lower_mark_eV": -7.0, "upper_mark_eV": -2.1}}, "states_at_the_fermi_level_per_eV_per_atom": 0.41, "mean_states_per_eV_per_atom_in_ranges_from_the_fermi_level": {"−1.5 to 0 eV": 0.86, "−0.3 to 0 eV": 0.48, "0 to 0.3 eV": 0.35, "0 to 1.5 eV": 0.46}, "shares_at_the_fermi_level_percent": {"Co 3d": 54, "P 3p": 19, "Ca 3d": 9, "Y 4d": 5, "the rest": 12}, "states_at_the_fermi_level_per_eV_per_atom_of_its_element": {"Ca 3d": 0.25, "Y 4d": 0.41, "Co 3d": 0.56, "P 3p": 0.2}}, "ground_state": {"method": "r²SCAN", "program": "our DFT code", "energy_above_hull_meV_per_atom": 1, "magnetic_order": "ferromagnetic", "kind_of_order_is_decided_in_this_method": false}, "notes_on_the_results": {"notes": ["Part of Y 4d lies far down, among the s bands, which pull its lower mark down to −10.5 eV, and can pull its centre too, which comes out at −3.57 eV, so neither is given as a value.", "Within 1.5 eV of the Fermi level the density of states, per eV and atom and averaged over about 0.1 eV, is highest (1.56) at the lower end of that range. Within 1.5 eV of the Fermi level it is lowest (0.26) at +0.55 eV.", "The remaining notes are on the crystal's structure and ground state.", "The magnetic order is undecided, since the lowest states are too close to rank with confidence."]}, "run_times": {"this_property": ["Our DFT code, r²SCAN single point with density of states, 2 runs (20 atoms, 243 k-points, 1,156-point k-mesh for the density of states, spin-polarised): 93 to 96 s each on 16 vCPUs (AMD EPYC).", "Of these, the runs added for the analysis of the shells (methods run: r²SCAN) used 25 vCPU-minutes.", "Of these, the runs added for the analysis of the Fermi level (methods run: r²SCAN) used 26 vCPU-minutes.", "A calculation may also rest on runs that weren't added for it."]}}